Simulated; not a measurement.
{"material": "amorphous Fe₈₃B₁₂Co₅", "nominal_atomic_percent": {"B": 12.0, "Co": 5.0, "Fe": 83.0}, "how_its_cells_were_made": "The learned potential PET-OMat-S 1.0 cooled 4 melts of about 100 atoms (starting temperature 2500 to 2700 K) at 67 to 73 K/ps, with its pressure corrected to DFT's, to 45% of their starting temperature, and then to 300 K in a few ps. VASP, in r²SCAN at one k-point, with collinear spin from a ferromagnetic start, then relaxed each glass's atoms and volume at 0 K. So fast a quench leaves more disorder than a real glass has, and the composition may really crystallise or unmix.", "cell": "Number 3 of 4. One cell's values scatter about the glass's.", "atoms_in_the_cell": {"B": 13, "Co": 5, "Fe": 85}, "structure": {"method": "A learned potential's quench, relaxed in r²SCAN by VASP.", "cubic_cell_side_angstrom": 10.457, "positions_angstrom": {"B": [[9.18, 4.66, 4.4], [3.5, 8.71, 2.75], [0.14, 3.06, 7.79], [6.86, 4.88, 8.66], [1.19, 4.46, 1.3], [5.23, 3.75, 0.55], [0.15, 8.61, 0.58], [4.65, 7.77, 10.21], [5.58, 2.79, 5.54], [1.47, 2.1, 4.9], [3.54, 2.33, 2.52], [8.44, 10.1, 2.36], [7.05, 7.47, 6.5]], "Co": [[7.53, 8.47, 3.16], [4.85, 4.35, 9.05], [5.34, 4.82, 4.77], [2.62, 5.56, 2.08], [9.13, 10.13, 7.04]], "Fe": [[8.58, 2.0, 7.85], [2.23, 0.2, 5.33], [1.91, 5.58, 10.08], [3.91, 8.91, 4.89], [4.48, 4.15, 2.58], [6.06, 7.39, 4.7], [6.85, 9.49, 5.64], [8.74, 4.07, 8.94], [4.69, 1.76, 0.96], [1.9, 3.2, 3.17], [6.52, 2.61, 9.46], [7.81, 8.52, 8.12], [1.64, 9.37, 2.16], [5.9, 7.82, 1.44], [2.79, 1.43, 9.36], [9.98, 2.78, 4.26], [0.19, 5.23, 8.18], [8.36, 6.1, 7.57], [3.96, 4.39, 6.61], [5.23, 8.44, 7.24], [1.93, 7.44, 3.78], [6.59, 5.64, 2.86], [4.67, 2.31, 7.51], [6.66, 0.22, 1.21], [9.8, 4.89, 0.45], [3.52, 2.66, 4.88], [1.14, 3.9, 5.95], [9.1, 10.27, 4.46], [8.63, 4.23, 2.4], [0.07, 1.23, 9.06], [7.3, 3.48, 4.26], [5.06, 0.66, 9.35], [10.35, 7.76, 7.36], [4.3, 6.76, 3.16], [8.24, 6.58, 1.35], [5.35, 9.52, 3.15], [7.64, 5.67, 5.37], [1.28, 10.1, 7.71], [2.0, 6.04, 6.99], [0.42, 5.04, 3.23], [4.02, 9.85, 0.91], [2.22, 2.01, 7.0], [6.09, 9.14, 9.72], [8.72, 2.44, 0.23], [7.02, 0.5, 3.67], [8.65, 1.69, 2.62], [8.24, 8.81, 0.52], [2.03, 1.32, 1.31], [9.95, 8.68, 2.73], [3.8, 6.61, 8.61], [7.07, 4.79, 0.29], [9.98, 0.22, 1.03], [0.83, 3.27, 9.91], [1.6, 9.96, 10.26], [9.89, 9.34, 9.22], [0.53, 6.8, 1.48], [6.54, 0.57, 7.52], [2.46, 3.94, 8.36], [0.1, 2.75, 1.72], [9.11, 6.61, 3.55], [3.06, 3.54, 0.63], [2.71, 5.13, 4.47], [2.52, 8.34, 6.82], [3.77, 0.04, 7.22], [3.46, 9.09, 9.08], [3.37, 0.42, 3.23], [7.98, 0.35, 9.5], [5.03, 0.68, 5.38], [7.78, 1.57, 5.65], [0.63, 0.75, 3.43], [6.77, 2.87, 1.68], [0.52, 9.03, 5.27], [6.51, 6.81, 9.56], [10.44, 1.4, 6.22], [10.39, 6.03, 5.6], [3.98, 6.69, 5.78], [8.76, 8.01, 5.54], [2.9, 7.68, 0.84], [5.84, 5.98, 7.18], [9.45, 6.95, 9.68], [1.39, 7.73, 9.2], [9.14, 3.88, 6.37], [5.43, 2.12, 3.46], [6.76, 3.67, 6.99], [4.6, 5.79, 0.61]]}}, "density": {"method": "The volume that VASP's r²SCAN gave after the learned potential's quench.", "known_error": "Against 31 measured amorphous metals it was 3% high on average, and its root-mean-square error in a change was 9%.", "g_per_cm3": 7.52}}